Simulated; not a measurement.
{"formula": "Mg2Pt4Ga3", "space_group": "Cmce", "property": "relaxed structure and formation energy", "method": {"name": "r²SCAN", "program": "our DFT code", "known_error": "On alloys and other crystals with few anions or none in our tests, it missed measured formation enthalpies by 0.05 eV per atom and volumes by 1.5% on average. Its competing phases and elements may have used any of our builds. Put on one zero, their energies agreed within 0.13 meV per atom in nine of ten, but about one magnetic run in fifty ended in another state."}, "notes": ["A learned potential took the relaxation's first steps, and DFT finished it. No distortion of lower symmetry was looked for, except any that an order of spins or orbitals brings, so the crystal may be unstable against one.", "The values with spin–orbit coupling rest on a further run, with no atom moved. All the others leave it out. In our tests on six compounds, our DFT code and VASP differed by 0.01 eV per atom on average in the coupling's effect on the formation energy.", "The hull is built from a list of measured and predicted phases of these elements, in the same method. Most of those were relaxed by a learned potential and then loosely by DFT, which in a few left the potential's cell as it was.", "In our tests the cohesive energies of 22 transition metals missed by 0.4 eV per atom on average, and a compound carries its elements' errors in proportion.", "The states at the Fermi level are averaged over about 0.1 eV.", "A label such as Pt1 counts that element's sites, in the structure's order.", "The formation energy is relative to hcp Mg, fcc Pt and α-Ga.", "Our list of phases has no other structure of this formula, so none was compared."], "structure": {"cell": {"a": 5.567, "b": 14.95, "c": 7.148}, "sites": [["Mg", "8f", 0, 0.0943, 0.4046], ["Pt", "8e", 0.25, 0.4351, 0.25], ["Pt", "8f", 0, 0.1731, 0.0343], ["Ga", "4a", 0, 0, 0], ["Ga", "8e", 0.25, 0.2646, 0.25]], "relaxed_in": "r²SCAN", "before_relaxation": {"source": "a calculated one from the Alexandria database", "space_group": "Cmce", "cell": {"a": 5.628, "b": 15.061, "c": 7.213}, "sites": [["Mg", "8f", 0, 0.0955, 0.4072], ["Pt", "8e", 0.25, 0.4358, 0.25], ["Pt", "8f", 0, 0.1727, 0.0363], ["Ga", "4a", 0, 0, 0], ["Ga", "8e", 0.25, 0.2654, 0.25]]}}, "values": {"formation_energy_eV_per_atom": -0.761, "energy_above_hull_meV_per_atom": 21, "cohesive_energy_eV_per_atom": 4.61, "band_gap_eV": 0.0, "states_at_fermi_level_per_eV_per_atom": 0.31, "unenhanced_sommerfeld_coefficient_mJ_per_K2_per_mol_of_atoms": 0.74, "density_g_per_cm3": 11.59, "volume_Å3_per_atom": 16.53, "magnetic_order": "none", "formation_energy_with_spin_orbit_eV_per_atom": -0.729, "band_gap_with_spin_orbit_eV": 0.0, "states_at_fermi_level_with_spin_orbit_per_eV_per_atom": 0.31, "dimensions_of_bonding": 3, "is_polar": false, "nearest_neighbours_Å": {"Pt–Ga": 2.46, "Mg–Pt": 2.87}, "neighbours": {"Mg": "7 Pt at 2.87 to 3.05 Å, 7 Ga at 3.10 to 3.53 Å and 3 Mg (1 at 3.13 and 2 at 3.55 Å)", "Pt1": "3 Ga (2 at 2.46 and 1 at 2.55 Å), 4 Pt (2 at 2.78 and 2 at 2.95 Å) and 4 Mg (2 at 2.87 and 2 at 2.97 Å)", "Pt2": "5 Ga (2 at 2.49, 1 at 2.60 and 2 at 2.63 Å), 3 Mg (1 at 2.90 and 2 at 3.05 Å) and 2 Pt at 2.95 Å", "Ga1": "6 Pt (4 at 2.46 and 2 at 2.60 Å) and 6 Mg (4 at 3.19 and 2 at 3.22 Å) [distorted icosahedron]", "Ga2": "5 Pt (2 at 2.49, 1 at 2.55 and 2 at 2.63 Å), 2 Ga at 2.78 Å and 2 Mg at 3.10 Å"}, "lowest_mixture_of_other_formulas": [{"formula": "PtGa", "space_group": "P6_3/mmc", "share_of_atoms": 0.37, "formation_energy_eV_per_atom": -0.708, "structure_is_from": "Alexandria"}, {"formula": "MgPtGa", "space_group": "Pnma", "share_of_atoms": 0.333, "formation_energy_eV_per_atom": -0.782, "structure_is_by_analogy": true}, {"formula": "Mg3Pt4Ga", "space_group": "I4/mmm", "share_of_atoms": 0.296, "formation_energy_eV_per_atom": -0.876, "structure_is_from": "Alexandria"}], "energy_above_that_mixture_meV_per_atom": 21}, "notes_on_the_results": {"notes": ["The relaxed crystal is itself among the listed phases, one from Alexandria.", "No lower state came from starting with parallel spins."]}, "run_times": {"relaxation_and_ground_state": ["The learned potential PET-MAD, first guess at the structure, which DFT may not use (18 atoms): 17 s on 4 vCPUs (AMD EPYC).", "Our DFT code, r²SCAN single point, 2 runs (18 atoms): 17 s (36 k-points, spin-polarised) and 21 s (120 k-points, light settings) on 4 vCPUs.", "Our DFT code, r²SCAN single point, 3 runs (18 atoms): from 11 s to 14 s (both of those: 120 k-points, spin-polarised, light settings) on 16 vCPUs (AMD EPYC), summing to 39 s.", "Our DFT code, r²SCAN relaxation (18 atoms, 144 k-points, 6 steps): 18 s on 16 vCPUs (Intel Xeon).", "Our DFT code, r²SCAN single point with band energies (18 atoms, 160 k-points, bands at 152 k-points): 22 s on 16 vCPUs (AMD EPYC).", "Our DFT code, r²SCAN single point with density of states (18 atoms, 72 k-points, 576-point k-mesh for the density of states): 18 s on 16 vCPUs (AMD EPYC).", "Our DFT code, r²SCAN+SOC single point with density of states (18 atoms, 72 k-points, 576-point k-mesh for the density of states): 61 s on 16 vCPUs (AMD EPYC).", "Together these used 46 vCPU-minutes."]}}